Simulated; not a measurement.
{"formula": "CH10AlFN2O6P2", "space_group": "Cmcm", "property": "point defect", "of": {"defect": "S on F's site"}, "method": {"name": "HSE06 supercell at one k-point, with the atoms held where r²SCAN+rVV10 left them after a search in PBEsol, and corrected for its size", "program": "VASP 6.6.1, with our DFT code for the band gap and the permittivities, and pydefect 0.10.1 for the correction"}, "notes": ["Charges from +3 to −1 were calculated, in a supercell of 92 atoms whose images lie 9.1 Å apart. There, at one mean-value k-point, away from Γ, VASP relaxed 14 defect structures with PBEsol, and then, with r²SCAN+rVV10, the best at each charge that the defect held. A relaxation stops, often at its first step in the second functional, once it is predicted to gain under 4 meV more in the first or 8 meV in the second, and that gain is counted. One that runs out of steps may have up to 50 meV left. The size correction (after Kumagai and Oba) uses a static permittivity of 4.6 to 5.6 by axis.", "Only the nearest neighbours are listed, so longer bonds may be left out.", "The remaining notes are on the crystal's structure and ground state.", "The gap in r²SCAN+rVV10 is typically 20 to 30% too narrow, by our tests."], "caution": "Some of these results are doubtful; see the notes after them.", "structure": {"cell": {"a": 16.613, "b": 7.374, "c": 7}, "sites": [["N", "8g", 0.1782, 0.238, 0.25], ["H", "8f", 0, 0.5167, 0.6261], ["H", "8g", 0.1764, 0.3792, 0.25], ["H", "8g", 0.2373, 0.1919, 0.25], ["H", "16h", 0.1477, 0.1944, 0.1301], ["Al", "4a", 0, 0, 0], ["C", "4c", 0, 0.5726, 0.25], ["P", "8g", 0.0885, 0.7166, 0.25], ["O", "8g", 0.1652, 0.6086, 0.25], ["O", "16h", 0.0807, 0.1639, 0.5701], ["F", "4c", 0, 0.0935, 0.25]], "relaxed_in": "r²SCAN+rVV10", "starting_structure": "a measured one from the Crystallography Open Database"}, "values": {"host_band_gap_eV": 7.34, "stable_charges": [3, 2, 1, 0, -1], "transition_levels": [{"charges": "+3/+2", "above_valence_band_eV": 0.68, "below_conduction_band_eV": 6.66}, {"charges": "+2/+1", "above_valence_band_eV": 1.15, "below_conduction_band_eV": 6.19}, {"charges": "+1/0", "above_valence_band_eV": 2.14, "below_conduction_band_eV": 5.2}, {"charges": "0/-1", "above_valence_band_eV": 3.63, "below_conduction_band_eV": 3.7}]}, "ground_state": {"method": "r²SCAN+rVV10", "program": "our DFT code", "energy_above_hull_meV_per_atom": 0, "magnetic_order": "none"}, "notes_on_the_results": {"notes": ["VASP then ran HSE06 on five of the defect's structures and on the perfect cell, with the atoms held. Those are the states that were stable in r²SCAN or might become so, and the hybrid hasn't tested any other charge. The valence-band top is the perfect cell's highest level, moved by r²SCAN's step from its k-point to the true top, and the gap of 7.3 eV is HSE06's by our DFT code.", "As the Fermi level rises through the gap, the defect's charge goes from +3 to +2, then +1, then 0, then −1. (+3/+2) lies 0.68 eV above the valence-band top and 6.66 eV below the conduction-band bottom. (+2/+1) lies 1.15 eV above the valence-band top and 6.19 eV below the conduction-band bottom. (+1/0) lies 2.14 eV above the valence-band top and 5.20 eV below the conduction-band bottom. (0/−1) lies 3.63 eV above the valence-band top and 3.70 eV below the conduction-band bottom.", "Counting from the valence-band top, the study from r²SCAN+rVV10's energies, in the same gap, has (+3/+2) at 0.40 eV; (+2/+1) at 1.08 eV; (+1/0) at 2.03 eV; (0/−1) at 3.65 eV.", "At a charge of −1, it has 2 Al at 2.21 Å and 6 H at 2.52 to 2.63 Å, where F had 2 Al at 1.88 Å and 4 H at 2.70 Å, and lies 0.6 Å off the site. At a charge of 0, with one unpaired electron and 83% of the atoms' spin on one S, it has 2 Al at 2.31 Å, 6 H at 2.58 to 2.68 Å and 4 O at 2.79 Å, where F had 2 Al at 1.88 Å, 4 O at 2.66 Å and 4 H at 2.70 Å, and lies 0.5 Å off the site. At a charge of +1, it has 1 O at 1.83 Å, where F had 2 Al at 1.88 Å (of which 2 Al are now 2.37 to 2.70 Å away), and lies 0.8 Å off the site. At a charge of +2, with one unpaired electron and 74% of the atoms' spin on one S, it has 1 O at 1.68 Å, where F had 2 Al at 1.88 Å (of which 2 Al are now 2.53 to 3.03 Å away), and lies 1.2 Å off the site, and 2 H atoms have moved 0.6 to 0.8 Å away from the defect's site. At a charge of +3, it has 2 O at 1.63 to 1.69 Å, where F had 2 Al at 1.88 Å (of which 2 Al are now 2.46 to 3.43 Å away), and lies 1.3 Å off the site, and one Al atom has moved 0.9 Å away from the defect's site.", "At a charge of +2, HSE06 leaves a force of 1.5 eV/Å, net of any in the perfect cell, on an atom, so that state might gain up to some tenths of an eV by relaxing.", "In the study in r²SCAN, the last hole at a charge of +3 and +2 is bound hardly more deeply, if at all, than one that traps itself in the perfect crystal, which gains 1.06 eV with its self-interaction avoided. So it may belong or pass to the host, and those charges may not be stable. HSE06 often makes so wide a gap too narrow, by a few tenths of an eV or, in the widest, by over 2 eV, so levels may lie further from one edge or both than is given, and one just inside the true gap may be missed."], "on_the_method": {"known_error": "Only two deep acceptors' levels were checked, which were 0.06 and 0.13 eV deeper than measured."}}, "run_times": {"this_property": ["Our DFT code, r²SCAN single point (46 atoms, 24 k-points): 11 s on 4 vCPUs (AMD EPYC).", "Our DFT code, r²SCAN single point (46 atoms, 90 k-points): 11 s on 16 vCPUs (AMD EPYC).", "Our DFT code, r²SCAN single point with band energies, 2 runs (46 atoms, 24 k-points): 8 s (bands at 18 k-points) and 11 s (bands at 33 k-points) on 16 vCPUs (AMD EPYC).", "Our DFT code, HSE06 single point with band energies (46 atoms, 3×3×3 k-mesh, bands at 2 k-points): 2.1 min on 16 vCPUs (AMD EPYC).", "Our DFT code, r²SCAN single point with band energies (46 atoms, 48 k-points, bands at 4 k-points): 8 s on 16 vCPUs (AMD EPYC).", "Our DFT code, r²SCAN DFPT Γ-point phonons, permittivity and Born charges with their ground state (46 atoms, 24 k-points, further k-points of its own for the field's response): 65 s on 16 vCPUs (AMD EPYC).", "pydefect, finite-size charge corrections, 19 runs: 1 to 4 s each on 4 vCPUs, summing to 45 s.", "Its runs, timed or not, include those on the perfect crystal, and the semilocal search for the defect's structures."]}}